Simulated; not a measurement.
{"formula": "K2U2SnSe6", "space_group": "C2/m", "property": "magnetic ground state among collinear orders", "method": {"name": "r²SCAN+rVV10", "program": "dft", "known_error": "On compounds of Ce, Yb and the actinides in our tests, it told rightly whether a magnet has a net moment or is an antiferromagnet in 29 of 41, and gave moments to 30 of 43 that have no magnetic order. Its competing phases and elements may have used any of our builds. Put on one zero, their energies agreed within 0.13 meV per atom in nine of ten, but about one magnetic run in fifty ended in another state."}, "notes": ["The moments are spins alone, and a site's is that within a sphere whose radius is about 0.4 of its atom's shortest bond.", "A label such as Se1 counts that element's sites, in the structure's order.", "The values with spin–orbit coupling rest on a further run, with no atom moved and the spins started along c. All the others leave it out. A small change in an actinide's spin doesn't show that the coupling matters little.", "The polarisation is averaged over about 0.1 eV.", "A partly filled 5f shell has several states in r²SCAN, and a calculation can end in one that is up to 0.1 eV per atom above the lowest, with another gap and another ranking of the magnetic orders.", "The moments on uranium are the spins alone, without the orbital moment, which opposes the spin and is usually as large or larger. The real moments on uranium, and their order, may be quite different, or they may vanish.", "The ground state's two gaps alone don't show whether spin–orbit coupling has inverted the bands.", "r²SCAN+rVV10 can give a metal moments that are too large, or that the real one lacks, and can choose the wrong order."], "caution": "Some of these results are doubtful; see the notes after them.", "structure": {"cell": {"a": 7.303, "b": 12.709, "c": 7.907, "beta": 106.85}, "sites": [["K", "4g", 0, 0.1593, 0], ["U", "4h", 0, 0.3341, 0.5], ["Sn", "2c", 0, 0, 0.5], ["Se", "4i", 0.2865, 0, 0.2932], ["Se", "8j", 0.2388, 0.1758, 0.7051]], "relaxed_in": "r²SCAN+rVV10", "starting_structure": "a calculated one from the Alexandria database"}, "values": {"magnetic_order": "ferromagnetic", "kind_of_order_is_decided_in_this_method": false, "net_moment_μB_per_formula_unit": 4.0, "magnetisation_T": 0.13, "site_moments_μB": {"U": 2.06, "Se1": -0.08, "Se2": -0.08}, "spin_polarisation_at_fermi_level_percent": 100, "whole_band_gap_of_the_insulating_spin_eV": 2.1, "with_spin_orbit": {"sizes_of_spin_moments_μB": {"U": 1.9}, "net_spin_moment_μB_per_formula_unit": 3.77}, "without_it_on_the_same_k_points": {"sizes_of_spin_moments_μB": {"U": 2.0}, "net_spin_moment_μB_per_formula_unit": 4.0}, "list_of_orders": [{"order": "spins opposed in none of the U–U pairs at 4.23 Å, none at 7.30 Å and all at 7.91 Å", "energy_meV_per_magnetic_atom": 0.0}, {"order": "parallel spins", "energy_meV_per_magnetic_atom": 0}, {"order": "spins opposed in 1/3 of the U–U pairs at 4.23 Å, all at 7.30 Å and none at 7.91 Å", "energy_meV_per_magnetic_atom": 16.9}, {"order": "spins opposed in 1/3 of the U–U pairs at 4.23 Å, all at 7.30 Å and all at 7.91 Å", "energy_meV_per_magnetic_atom": 17.0}, {"order": "spins opposed in all of the U–U pairs at 4.23 Å, none at 7.30 Å and all at 7.91 Å", "energy_meV_per_magnetic_atom": 83}]}, "ground_state": {"method": "r²SCAN+rVV10", "program": "dft", "energy_above_hull_meV_per_atom": 5}, "notes_on_the_results": {"notes": ["By their coarse meshes of k-points, the list's energies can be several meV off.", "The magnetic order is undecided, since the lowest states are too close to rank with confidence. One of them has opposed spins and no net moment, and the values are for another.", "This is the lowest state found from 14 collinear starts. The list's distances and energies, per U, are from rougher runs with fewer k-points, on the structure relaxed from parallel spins. With the full k-points, and relaxed only where that promised a gain, the best other state lies within 0.1 meV per U of it. The list leaves out further states, from +18.4 up.", "It is a half-metal, with its gap in the minority spin. r²SCAN puts the filled 5f levels of uranium too high and the empty ones too low, which can close a gap, and then makes its magnetic order and spin polarisation unreliable."]}}